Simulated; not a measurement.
{"formula": "TiNiAs", "space_group": "Pnma", "property": "optical response and colour of a metal", "method": {"name": "r²SCAN", "program": "dft", "known_error": "In our tests on 21 metals, its reflectance near 633 nm missed the measured one by 4 percentage points in the median, but by 19 to 28 in copper, TiN and AuAl₂, and in an earlier test by 38 in VN."}, "notes": ["The spectrum is that of independent particles, without local fields or spin–orbit coupling. The free electrons' damping isn't calculated, but taken as 0.1 eV. The transitions between bands are smeared by 0.1 eV, and their lifetimes, which would smooth peaks and dips, are left out.", "A reflectance is a flat surface's at normal incidence, and the colour is that of its mirror reflection in daylight. They and ε are means over polarisations. The film is free-standing and has that mean ε, and the sunlight is AM1.5G. The sphere is far smaller than the wavelength, and a value for a range is a mean over photon energy.", "The lowest plasmon is taken as the first energy at which ε₁ rises through zero with an ε₂ under 2, or under 5 if that zero is sharp. The strongest peak of energy loss can lie far higher. Over 8 eV ε₁ often grazes zero, so the plasmon can be many eV wide, and another zero could have counted. Its energy hasn't been tested against measurement."], "caution": "The crystal's structure or ground state is in some doubt; see the notes after the results.", "structure": {"cell": {"a": 6.213, "b": 3.702, "c": 7.101}, "sites": [["Ti", "4c", 0.0247, 0.25, 0.1778], ["Ni", "4c", 0.1485, 0.25, 0.565], ["As", "4c", 0.2683, 0.25, 0.8788]], "relaxed_in": "r²SCAN", "starting_structure": "a calculated one from the Materials Project"}, "values": {"unscreened_plasma_energy_of_free_electrons_eV": 2.22, "least_unscreened_plasma_energy_over_polarisations_eV": 1.92, "polarisation_of_plasmon_and_onset": "along a", "lowest_plasmon_eV": 20.71, "interband_onset_eV": null, "reflectance_percent": {"450 nm": 50, "550 nm": 49, "633 nm": 52, "650 nm": 52}, "permittivity_at_633_nm": {"ε1": 5.2, "ε2": 23}, "interband_ε2": {"0.5 eV": 48, "0.75 eV": 22, "1 eV": 28, "1.25 eV": 29, "1.5 eV": 23, "2 eV": 23, "3 eV": 14, "5 eV": 8.8}, "colour_CIELAB": {"L*": 76, "a*": 3, "b*": 0, "C*": 3}, "sunlight_absorbed_by_an_opaque_piece_percent": 47, "daylight_through_a_10_nm_film_percent": 24, "width_of_hyperbolic_range_eV": 0.0, "absorption_of_a_small_sphere_in_water_um2_per_um3": {"400 to 700 nm": 13, "700 to 1350 nm": 4.7}, "mean_interband_ε2_from_800_to_2500_nm": 28}, "ground_state": {"method": "r²SCAN", "program": "dft", "energy_above_hull_meV_per_atom": 0, "magnetic_order": "none"}, "notes_on_the_results": {"notes": ["The free electrons' plasma energy is 2.22 eV (2.5 along a, 1.9 along b and 2.1 along c). The plasmon is given for light polarised along a, where the crystal conducts best. That polarisation's ε₁ first rises through zero at 0.65 eV, but with an ε₂ of 26 that is too damped to count as a plasmon. The lowest zero that is sharp, or has little loss, is the plasmon at 20.71 eV.", "Up to 8 eV, the mean ε₂ of the transitions between bands has local peaks of 29 at 1.2 eV and 10 at 5.6 eV. For light polarised along a, the ε₂ of the transitions between bands is already over 1 at 0.3 eV, the lowest energy that is looked at, so no onset is given. A clear window, in which it stays under 1 just above the plasmon, is looked for only where the plasmon lies under 5 eV.", "At 633 nm, by axis, ε is 4.5 + 16i along a, 6.0 + 21i along b and 5.1 + 31i along c. Depending on the polarisation, it reflects 47% along a, 51% along b and 58% along c, a contrast of 12 points by the unrounded values.", "The absorption of a small sphere of it in water has no strong, clear peak between 0.5 and 5 eV, but rises to 40 μm² per μm³ by 5 eV. The sphere's plasmon needs ε₁ near −3.5 and a small ε₂.", "From 2.49 eV to 3.31 eV, ε₁ is negative for one polarisation and positive for another, and that is the widest of several such stretches. But to count as hyperbolic it has to be larger in size than ε₂ in both, and no such range is 0.05 eV wide. Within that stretch it comes nearest at 2.68 eV, where ε is 7.3 + 17i along a, 0.65 + 17i along b and −2.7 + 17i along c.", "The remaining notes are on the crystal's structure and ground state.", "Learned potentials relaxed some other structures of this formula and put them higher, and DFT didn't calculate them, so one may still be lower."]}, "run_times": {"this_property": ["r²SCAN single point with independent-particle optics (12 atoms, 360 k-points, 92 empty bands): 61 min on 4 vCPUs (AMD EPYC)."]}}